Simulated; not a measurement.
{"step": "RhCl(PF3)2* → RhCl(PF3)* + PF3*", "face": "Rh(111)", "about": "Part of a network of reactions for the thermal atomic layer deposition of Rh on itself. The slab was cut from the crystal at rev-vdW-DF2's lattice (a = 3.811 Å), and is 6.6 Å thick, with its lowest 50% of atoms held. In rev-vdW-DF2's tests of this slab with Cl, CO and an adatom, a finer k-mesh than the energies' moved an energy of adsorption by up to 0.01 eV (0.6%), a wider cell (where the site was the same) by 0.04 eV (2.1%), and more held layers by 0.06 eV (3.0%), where the percentages are of those energies' mean size. The clean slab has no moment in rev-vdW-DF2, but r²SCAN+rVV10 has a magnetic state that is 3 meV an atom lower, which isn't used.", "method": "Plane-wave PAW DFT in our DFT code. rev-vdW-DF2 made the structures and vibrations, from starts that learned potentials proposed, and r²SCAN+rVV10, optB88-vdW and RPBE are single points on those structures. optB88-vdW is close kin to rev-vdW-DF2, so their agreement shows little, and RPBE has no dispersion, so it binds large fragments too weakly. A star marks what is adsorbed. Each fragment is alone in its cell on a clean face, where a film that grows is crowded and rough. Energies are electronic, with no zero-point energy unless they say so. The slab is Rh100, with its lowest 50 atoms held, in a cell of 1.57 nm² by 25 Å, with a dipole correction. Its k-mesh is 2×2 shifted for structures and 3×3 for energies, which are extrapolated from a Gaussian smearing of 0.2 eV. Each energy had a search for lower electronic states. rev-vdW-DF2's also tested for a magnet, and the other methods have spin only where it found one. Wavenumbers are with the slab held still, so by the reduced mass the stretch of a bond to one of its atoms is too low, by up to about half where that atom is much the lighter. Reactants and products are each at their lowest found, and apart, from runs that aren't among those timed here. For a metal complex that any cycle doses, a whole silane, H2, O2, O3 and N2O, that is only among the forms in which it lands from the gas. Free molecules and solids were relaxed in rev-vdW-DF2 too, in cells and meshes of their own, and each method has one cutoff for them and the slab. Atoms count as bonded within 1.22 times the sum of their covalent radii plus 0.1 Å, and hollows of different stacking aren't told apart.", "search": "The learned potential PET-MAD began 18 scans and 40 guesses with the bonds half made, and refined the lowest, which it also tried at 24 other places. Another learned potential climbed from 32 copies of the lowest tops. DFT tried 3 of the lowest paths, and a lower one may exist. Moves between sites and conformers are taken to be faster than the step. One calculator jumped between all these structures, which is the likely cause of any warning on its trajectory's energy.", "known_errors": ["Against 15 barriers of small molecules on Ru, Rh, Ir and NiAl, derived from measurements (three are those of functionals that match molecular beams, one of them RPBE), the mean absolute error was 0.41 eV (46% of the mean size) in rev-vdW-DF2, 0.50 (55%) in r²SCAN+rVV10, 0.35 (39%) in optB88-vdW and 0.16 (18%) in RPBE. On average rev-vdW-DF2 put the 7 from the gas 0.56 eV (77%) too low, the 5 splittings on the surface 0.29 eV (31%) too low and the 3 recombinations 0.28 eV (22%) too high. In rev-vdW-DF2, 29 differences between them of over 0.2 eV (0.87 on average) were 58% off, and 86% had the right sign. So rev-vdW-DF2 missed our pass mark (0.2 eV and 25%, with differences under 50% off and 85% right in sign). RPBE met it. Trends between faces are barely tested. No measured case had a halogen, a precursor or a large ligand, or was on Mo or a silicide.", "In all 26 whole reactions that were checked against tabulated enthalpies (of metal halides, carbonyls and RuO₄), all four methods put the way from the gaseous precursor to the film too far uphill, by a mean 1.6 to 1.9 eV a molecule (47% to 57% of the mean size). Their spread doesn't show this error, and how it's shared among the steps is unknown.", "A random 162 steps were searched again on PET-MAD alone, about three times as hard and from another seed. In rev-vdW-DF2 its top was over 0.1 eV lower (about 14% of a typical barrier) in 24, and that much higher in 11. Only 10 of the lower ones were converged saddles that lead to the products, and those were at most 0.5 eV lower.", "As a test of the program alone, VASP made r²SCAN+rVV10 single points on the same structures for 1099 steps of smaller fragments without spin. Its barriers differed from our DFT code's by a mean 0.004 eV (0.6% of their mean size), and by at most 0.03."], "outcome": "The top is a saddle that was converged on DFT's forces, with a negative curvature along its mode. DFT relaxations from its two sides gave the structures before and after it. Those could stop at 0.05 eV/Å, so either may be a shelf and no true minimum.", "top_above_the_reactants_eV": {"rev-vdW-DF2": 0.13, "r²SCAN+rVV10": 0.19, "optB88-vdW": 0.13, "RPBE": 0.08, "range": "0.11 eV, 83% of their mean size (0.06 eV without RPBE)"}, "top_above_the_free_molecule_eV": {"rev-vdW-DF2": -3.2, "r²SCAN+rVV10": -3.67, "optB88-vdW": -3.27, "RPBE": -1.4, "range": "2.27 eV, 79% of their mean size (0.47 eV without RPBE)", "signs": "agree"}, "reaction_energy_eV": {"rev-vdW-DF2": -0.41, "r²SCAN+rVV10": -0.51, "optB88-vdW": -0.37, "RPBE": -0.46, "range": "0.14 eV, 32% of their mean size (0.14 eV without RPBE)", "signs": "agree"}, "rates": {"about": "By transition-state theory, at kT/h over the highest in free energy of the top and the two sides, with no tunnelling, diffusion or count of equivalent paths. Where two fragments meet, a constant is per site, and is to be multiplied by both coverages. The adsorbate's atoms vibrate harmonically on a rigid slab, with imaginary modes and those under 50 cm⁻¹ raised to that, which understates the entropy of what is loosely bound.", "°C": [200, 300, 400], "forward": {"rev-vdW-DF2_zero_point_change_to_the_top_eV": -0.01, "rev-vdW-DF2_prefactor_over_the_top_at_300_°C_per_s": "1.1e+13", "log10_rate_constant_per_s": {"rev-vdW-DF2": [11.8, 12.0, 12.2], "r²SCAN+rVV10": [11.1, 11.5, 11.7], "optB88-vdW": [11.8, 12.0, 12.2], "RPBE": [12.3, 12.5, 12.6], "range": [1.2, 1.0, 0.9], "range_without_RPBE": [0.7, 0.5, 0.5]}}, "backward": {"rev-vdW-DF2_zero_point_change_to_the_top_eV": -0.01, "rev-vdW-DF2_prefactor_over_the_top_at_300_°C_per_s": "8.1e+12", "log10_rate_constant_per_s": {"rev-vdW-DF2": [7.3, 8.3, 9.0], "r²SCAN+rVV10": [5.5, 6.8, 7.8], "optB88-vdW": [7.7, 8.6, 9.3], "RPBE": [7.3, 8.3, 9.0], "range": [2.2, 1.8, 1.5], "range_without_RPBE": [2.2, 1.8, 1.5]}}, "from_the_gas": {"about": "Of an ideal gas that is trapped at every collision, and then either leaves or takes this step, on 15 sites a nm².", "collisions_per_site_and_s_at_10_Pa": [4600.0, 4100.0, 3800.0], "log10_chance_per_collision": {"rev-vdW-DF2": [0.0, 0.0, 0.0], "r²SCAN+rVV10": [0.0, 0.0, 0.0], "optB88-vdW": [0.0, 0.0, 0.0], "RPBE": [0.0, 0.0, 0.0], "range": [0.0, 0.0, 0.0], "range_without_RPBE": [0.0, 0.0, 0.0]}}}, "in_rev-vdW-DF2": {"apart": {"RhCl(PF3)2*": "Rh to 3 Rh; Cl to 1 Rh; P to 1 Rh", "RhCl(PF3)*": "Rh to 3 Rh; Cl to 1 Rh; P to 1 Rh", "PF3*": "P to 1 Rh"}, "along_the_path": {"before": {"eV_against_the_top_on_the_structures_mesh": -0.13, "parting_Rh1–P8_Å": 2.41, "bonded": "Rh to 3 Rh; Cl to 2 Rh; P to 1 Rh"}, "top": {"eV_against_the_top_on_the_structures_mesh": 0.0, "parting_Rh1–P8_Å": 3.09, "bonded": "Rh to 3 Rh; Cl to 2 Rh; P to 1 Rh"}, "after": {"eV_against_the_top_on_the_structures_mesh": -0.29, "parting_Rh1–P8_Å": 3.47, "bonded": "Rh to 3 Rh; Cl to 1 Rh; P to 1 Rh"}}, "at_the_top": {"bonds_to_the_slab_Å": {"Rh1–Rh(s)": [2.5, 2.58, 2.8], "Cl2–Rh(s)": [2.42, 2.62], "P8–Rh(s)": [2.15]}, "own_bonds_Å": {"Rh1–Cl2": 2.44, "Rh1–P4": 2.16, "F3–P4": 1.58, "P4–F5": 1.58, "P4–F6": 1.58, "F7–P8": 1.58, "P8–F9": 1.59, "P8–F10": 1.59}, "bader_charge_e": -0.25, "bader_charges_e": {"Rh1": 0.09, "Cl2": -0.38, "F3": -0.79, "P4": 2.42, "F5": -0.8, "F6": -0.8, "F7": -0.8, "P8": 2.41, "F9": -0.8, "F10": -0.8}, "work_function_eV": {"clean": 5.42, "with_it": 5.59}, "d_band_centre_of_the_bonded_atoms_when_clean_eV": -1.77, "largest_move_of_a_slab_atom_Å": 0.28, "wavenumbers_cm-1": "31i 26 33 37 44 51 60 62 80 134 160 181 183 188 193 204 211 257 319 344 346 358 484 492 775 783 797 803 816 827", "structure_Å": "Rh1 0.00 0.00 2.05; Cl2 2.40 0.42 2.18; F3 -0.37 -1.40 4.98; P4 -0.45 -1.62 3.41; F5 -1.85 -2.35 3.37; F6 0.46 -2.92 3.34; F7 -3.12 0.45 3.29; P8 -2.60 1.64 2.39; F9 -1.44 2.18 3.35; F10 -3.68 2.70 2.86; Rh(s) 1.72 -0.96 0.06; Rh(s) 0.37 1.47 -0.04; Rh(s) -1.02 -0.99 0.00; Rh(s) 3.08 1.40 0.07; Rh(s) -2.32 1.39 0.28"}}, "notes": ["Whatever has over nine atoms other than H is in a wider cell than the rest. Each energy is taken against its own cell's clean slab."], "doubts": ["Some of these results are doubtful; see the notes after them."], "notes_on_the_results": {"doubts": ["On PET-MAD the molecule broke as it landed in 12 of 64 tries, so it probably also has a faster way to split than this one."]}, "run_times": ["a search for a fragment's poses with the learned potential PET-MAD (110 atoms): 782 s on 16 vCPUs (AMD EPYC).", "a search for a step's saddles with the learned potential PET-MAD (110 atoms): 2,114 s on 16 vCPUs (AMD EPYC).", "rev-vdW-DF2 search for a saddle and its ends in our DFT code, with the learned potential PET-MAD choosing the steps, 2 runs (110 atoms): 1,355 to 5,564 s each on 16 vCPUs (AMD EPYC).", "rev-vdW-DF2 relaxation of a slab in our DFT code (100 atoms): 59 s on 16 vCPUs (AMD EPYC).", "rev-vdW-DF2 single point on a slab in our DFT code, with a search for lower electronic states, 3 runs (100 to 110 atoms): 37 to 1,350 s each on 16 vCPUs (AMD EPYC).", "r²SCAN+rVV10 single point on a slab in our DFT code, with a search for lower electronic states, 2 runs (100 to 110 atoms): 352 to 587 s each on 16 vCPUs (AMD EPYC).", "optB88-vdW single point on a slab in our DFT code, with a search for lower electronic states, 2 runs (100 to 110 atoms): 75 to 176 s each on 16 vCPUs (AMD EPYC).", "RPBE single point on a slab in our DFT code, with a search for lower electronic states, 2 runs (100 to 110 atoms): 57 to 121 s each on 16 vCPUs (AMD EPYC).", "searches for saddles and their ends with a learned potential, and not DFT (110 atoms): 39 s on one shared H100.", "rev-vdW-DF2 force constants of an adsorbate by finite differences in our DFT code, 2 runs (110 atoms): 1,349 to 1,432 s each on 16 vCPUs (AMD EPYC)."]}